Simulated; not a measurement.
{"formula": "Mg3ZnS4", "space_group": "P-43m", "property": "pair of antisites", "of": {"defect": "Mg and Zn on each other's sites", "charge": 0}, "method": {"name": "r²SCAN supercell, relaxed in a fixed cell", "program": "dft", "known_error": "It wasn't checked against measurement; in our tests larger cells changed it by up to 0.52 eV, and may change it by more where the two atoms aren't neighbours or leave their sites."}, "notes": ["Two nearby atoms of unlike elements, from among Mg and Zn, were exchanged in a supercell of 64 atoms that repeats every 11.2 Å, and all atoms were relaxed in the fixed cell.", "Only the neutral defect was calculated, though in a crystal with a gap a charged one may cost less.", "The remaining notes are on the crystal's structure and ground state.", "The gap in r²SCAN is typically 20 to 30% too narrow, by our tests."], "values": {"energy_to_exchange_two_nearby_atoms_eV": -0.05}, "structure": {"cell": {"a": 5.594}, "sites": [["Mg", "3c", 0, 0.5, 0.5], ["Zn", "1a", 0, 0, 0], ["S", "4e", 0.2437, 0.2437, 0.2437]], "relaxed_in": "r²SCAN", "starting_structure": "a calculated one from the Alexandria database"}, "ground_state": {"method": "r²SCAN", "program": "dft", "energy_above_hull_meV_per_atom": 35, "magnetic_order": "none"}, "notes_on_the_results": {"notes": ["The pair is Mg–Zn (3.96 Å), whose exchange takes −0.05 eV. Since that is below zero, the crystal is lower with some atoms exchanged than in this order.", "The mean distance to the atoms that were nearest to each site goes from 2.44 to 2.36 Å with Zn on Mg's site (4 S) and from 2.36 to 2.45 Å with Mg on Zn's site (4 S).", "The crystal's gap in r²SCAN is 3.58 eV, and the swap leaves no level deep in it, and no free electrons or holes.", "A learned potential (PET-OMat) gave DFT its first guess, and found no other low minimum by pushing the atoms around this pair, leaving aside any in which it goes back."]}, "run_times": {"this_property": ["The learned potential PET-OMat, relaxations of a supercell with an antisite pair (64 atoms, 1 defect position): 21 s on 16 vCPUs (AMD EPYC).", "r²SCAN relaxation in a fixed cell, 2 runs (64 atoms, 4 k-points): 13 s (3 steps) and 14 s (4 steps) on 16 vCPUs (AMD EPYC).", "r²SCAN single point, 3 runs (64 atoms): from 20 s (4 k-points, spin-polarised) to 34 s (3×3×3 k-mesh) on 16 vCPUs (AMD EPYC), summing to 77 s.", "r²SCAN single point, 2 runs (8 atoms): 6 s (32 k-points) and 7 s (6×6×6 k-mesh) on 4 vCPUs (AMD EPYC).", "Together these used 34 vCPU-minutes.", "Its runs, timed or not, include those on the perfect crystal."]}}